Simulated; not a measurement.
{"formula": "RbIn5S8", "space_group": "C2/m", "property": "point defect", "of": {"defect": "Mn on In's site", "site": ["In", "4i", 0.1484, 0, 0.4224]}, "method": {"name": "DD-RSH-CAM supercell at one k-point, with the atoms held where r²SCAN left them after a search in PBEsol, and corrected for its size", "program": "VASP 6.6.1, with our DFT code for the band gap and the permittivities, and pydefect 0.10.1 for the correction", "known_error": "Only four levels of V to Ni in semiconductors were checked, which were 0.5 eV from measured ones on average and up to 1.2."}, "notes": ["Where Mn has a partly filled d or f shell, its levels are less sure, since its structures and spins come from semilocal functionals, and a hybrid too can misplace such a shell.", "Only the nearest neighbours are listed, so longer bonds may be left out.", "The remaining notes are on the crystal's structure and ground state.", "The gap in r²SCAN is typically 20 to 30% too narrow, by our tests."], "caution": "Some of these results are doubtful; see the notes after them.", "values": {"host_band_gap_eV": 2.74, "stable_charges": [3, -1], "further_charges_may_be_stable": true, "transition_levels": [{"charges": "+3/-1", "above_valence_band_eV": 0.77, "below_conduction_band_eV": 1.97}]}, "structure": {"cell": {"a": 19.122, "b": 3.883, "c": 9.346, "beta": 103.11}, "sites": [["Rb", "2a", 0, 0, 0], ["In", "2d", 0, 0.5, 0.5], ["In", "4i", 0.1484, 0, 0.4224], ["In", "4i", 0.2111, 0, 0.8389], ["S", "4i", 0.0837, 0, 0.6313], ["S", "4i", 0.2634, 0, 0.3469], ["S", "4i", 0.3345, 0, 0.0209], ["S", "4i", 0.4264, 0, 0.705]], "relaxed_in": "r²SCAN", "starting_structure": "a calculated one from the Materials Project"}, "ground_state": {"method": "r²SCAN", "program": "our DFT code", "energy_above_hull_meV_per_atom": 0, "magnetic_order": "none"}, "notes_on_the_results": {"notes": ["Charges from +5 to −2 were calculated, in a supercell of 56 atoms whose images lie 11.2 Å apart. There, at one mean-value k-point, away from Γ, VASP relaxed 49 defect structures with PBEsol, and then, with r²SCAN, the best at each charge that the defect held. A relaxation stops, often at its first step in the second functional, once it is predicted to gain under 4 meV more in the first or 8 meV in the second, and that gain is counted. One that runs out of steps may have up to 50 meV left. The size correction (after Kumagai and Oba) uses a static permittivity of 16 to 29 by axis. Of three sites it is on the one that is lowest at a charge of +4, by 0.03 and 0.07 eV in PBEsol. Its other charges were started only there, and on another site its levels may differ.", "VASP then ran DD-RSH-CAM on eight of the defect's structures and on the perfect cell, with the atoms held. Those are the states that were stable in r²SCAN or might become so, with any other spin that lay lowest in PBEsol but that neither of the two could hold, and the hybrid hasn't tested any other charge. The valence-band top is the perfect cell's highest level, moved by r²SCAN's step from its k-point to the true top, and the gap of 2.7 eV is DD-RSH-CAM's by our DFT code. DD-RSH-CAM's share of exact exchange falls from 100% at short range to 16% at long range, which is the inverse of the crystal's electronic permittivity, and is half way between at 0.4 Å.", "As the Fermi level rises through the gap, the defect's charge goes from +3 to −1. (+3/−1) lies 0.77 eV above the valence-band top and 1.97 eV below the conduction-band bottom. It takes more than one electron at once (negative U), and there the charge +2 lies 1.15 eV higher, +1 lies 0.56 eV higher and 0 lies 0.07 eV higher.", "Counting from the valence-band top, the study from r²SCAN's energies, in HSE06's gap of 2.3 eV, has (+3/+1) at 0.62 eV; (+1/0) at 0.89 eV; (0/−1) at 1.30 eV. That puts (+3/+1) 1.71 eV, (+1/0) 1.45 eV and (0/−1) 1.03 eV below HSE06's conduction-band bottom.", "At a charge of +3, with three unpaired electrons and 80% of the atoms' spin on one Mn, it has 6 S at 2.31 to 2.49 Å, where In had 4 S at 2.46 to 2.54 Å, and lies 0.5 Å off the site, and one S atom has moved 1.3 Å towards the defect's site, and two S have formed a bond of 2.03 Å. At a charge of −1, with five unpaired electrons and 98% of the atoms' spin on one Mn, it has 4 S at 2.44 to 2.54 Å, where In had 4 S at 2.46 to 2.54 Å.", "In DD-RSH-CAM some of the charge is in a band at a charge of −2, so that state is left out.", "At a charge of +3, DD-RSH-CAM leaves a force of 1.6 eV/Å, net of any in the perfect cell, on an atom, so that state might gain up to some tenths of an eV by relaxing."]}, "run_times": {"this_property": ["Our DFT code, r²SCAN DFPT permittivity and Born charges with their ground state (14 atoms, 60 k-points, further k-points of its own for the field's response): 47 s on 16 vCPUs (AMD EPYC).", "Our DFT code, RPA@r²SCAN dielectric matrix at one q-point with its ground state (14 atoms, 3 k-points, 1,410 empty bands, 150 eV screening cutoff): 44 s on 16 vCPUs (Intel Xeon).", "Our DFT code, DD-RSH-CAM single point (14 atoms, 36 k-points): 95 s on 16 vCPUs (Intel Xeon).", "Our DFT code, DD-RSH-CAM's screened stand-in single point with band energies (14 atoms, 36 k-points, bands at 3 k-points): 2.9 min on 16 vCPUs (Intel Xeon).", "Our DFT code, r²SCAN single point (14 atoms, 24 k-points): 11 s on 4 vCPUs (Intel Xeon).", "Our DFT code, HSE06 single point with band energies (14 atoms, 36 k-points, bands at 3 k-points): 2.3 min on 16 vCPUs (Intel Xeon).", "Our DFT code, r²SCAN single point with band energies (14 atoms, 60 k-points, bands at 4 k-points): 16 s on 4 vCPUs (Intel Xeon).", "Our DFT code, r²SCAN DFPT Γ-point phonons, permittivity and Born charges with their ground state (14 atoms, 60 k-points, further k-points of its own for the field's response): 54 s on 16 vCPUs (AMD EPYC).", "Our DFT code, r²SCAN DFPT Γ-point phonons with their ground state (14 atoms, 192 k-points): 65 s on 16 vCPUs (AMD EPYC).", "pydefect, finite-size charge corrections, 61 runs: 2 to 3 s each on 4 vCPUs, summing to 2.2 min.", "Its runs, timed or not, include those on the perfect crystal, and the semilocal search for the defect's structures."]}}